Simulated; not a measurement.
{"title": "The residual resistivity of RuAl (CsCl type) with Ni on sites of Ru, 11.8 for each 100 of all its sites, which is 24% of its Ru sites", "composition, at.%": {"Ru": 38.2, "Al": 50.0, "Ni": 11.8}, "the perfect crystal": "RuAl (CsCl type), Pm-3m (221)", "series": ["The residual resistivity of RuAl (CsCl type) with Ni on sites of Ru", "The residual resistivity of RuAl (CsCl type) with defects, about 12 for each 100 of all the crystal's sites", "The residual resistivity of aluminides with Ni on sites of the other element, about 12 for each 100 of all the crystal's sites"], "method": "The Kubo–Greenwood formula, summed by our own script on the levels and velocities of plane-wave PAW DFT in VASP 6.6.1, in r²SCAN, PBEsol and LDA, all on structures that PBEsol relaxed at 400 eV on 2×2×2 k-points. Each method has one self-consistent run on each cell, on 8 other inequivalent k-points, at 400 eV, with a Gaussian smearing of 0.1 eV and the PBE PAW datasets Al, Ni and Ru. These cells have no spin, since PBEsol, begun with parallel moments, had kept none over 0.15 μB by the end of its relaxation, though its iterations can lose weak ones. A periodic cell conducts perfectly by itself, so each one's conductivity, as a mean over directions, was summed with an added scattering rate η of 0.1 to 0.5 eV (a Lorentzian's half width), and fitted to 1/(ρ + aη) + cη. The result is the cells' mean ρ, and the extrapolation is our own. The atoms are at rest, so it leaves out phonons, as well as grain boundaries, surfaces, spin–orbit coupling and localisation beyond the cell.", "structures found by": "Three supercells of different shapes each had 106 Ru and 106 Al sites. In each, 25 random Ru atoms were replaced by Ni. Each cell was shaken and relaxed on the learned potential PET-MAD, and PBEsol then relaxed its atoms and its cell. The disorder is frozen in, and wasn't annealed. We didn't calculate whether the crystal would hold so much, or would hold it in this form, so a real film may instead have other defects, clusters or a second phase.", "our tests": "We compared about 680 of our results with about 3 defects for each 100 sites, in PBEsol, with the dilute limit by another method and program, which they needn't match exactly. In hosts with ample carriers, about 530 defects with no spin gave a median of 0.99 times that limit, with four fifths between 0.78 and 1.22 times, and all between 0.3 and 2.5. Another 70 weak scatterers, whose limit is under 5 µΩ·cm, gave 0.8 to 2.3 times, and 34 that were run with spin 0.2 to 1.9. In semimetals and other hosts with few carriers, 46 gave 0.1 to 3.3 times. That leaves out the cases that we call unresolved and ten whose guests lay in another place, and no larger amount was compared. The functionals share these errors, so their spread is no bound on them.", "lab check": "This method narrowly passed its lab check on crystals. r²SCAN (or PBEsol, for three with moments) was off by a factor of 1.32 on average, where our limit for passing is 1.35, against the measured residual resistivities of 21 crystals with 2 to 26% of vacancies or solutes. It gave 0.6 to 1.3 times the measured value, but 3.5 times for one nitride whose perfect crystal is unstable. It put in the right order all ten pairs that differ only in amount, and whose measured values differ by over 20%. None had interstitials or exchanged atoms, and none was of NiAl, TiN, Ru, Mo, Rh or Ir.", "results": {"r²SCAN": {"the residual resistivity, in µΩ·cm": 27.0, "the same from each cell alone, µΩ·cm": [24.3, 33.7, 22.8], "the same from η of 0.2 to 0.6 eV, µΩ·cm": 29.1, "the same for the perfect crystal, which should give zero, µΩ·cm": 0.2, "states at the Fermi level, per eV and atom": 0.51, "the perfect crystal's states there": 0.78}, "PBEsol": {"the residual resistivity, in µΩ·cm": 28.4, "the same from each cell alone, µΩ·cm": [25.7, 34.0, 25.5], "the same from η of 0.2 to 0.6 eV, µΩ·cm": 30.7, "the same for the perfect crystal, which should give zero, µΩ·cm": 0.2, "states at the Fermi level, per eV and atom": 0.56, "the perfect crystal's states there": 0.81}, "LDA": {"the residual resistivity, in µΩ·cm": 28.8, "the same from each cell alone, µΩ·cm": [25.9, 34.4, 25.9], "the same from η of 0.2 to 0.6 eV, µΩ·cm": 31.1, "the same for the perfect crystal, which should give zero, µΩ·cm": 0.2, "states at the Fermi level, per eV and atom": 0.56, "the perfect crystal's states there": 0.81}}, "the methods' range, as % of their mean": 6, "the resistivity over the number of defects for each 100 of all the sites, µΩ·cm": {"r²SCAN": 2.3, "PBEsol": 2.4, "LDA": 2.4}, "the relaxed cells, in PBEsol": {"density, g/cm³": 7.6, "the perfect crystal's density, g/cm³": 8.06, "swelling over the perfect crystal with as many sites, % by volume (unsure by 0.5 points or more)": -2.2, "the largest principal strain of any cell against the perfect crystal, at equal volumes, % (unsure by up to 2 points)": 0.3, "rms move of the atoms from their sites, Å": 0.04, "shortest and typical distance from an atom of the first element to the nearest of the second, Å": {"Ni–Ni": [2.89, 2.95], "Ni–Ru": [2.87, 2.9], "Ni–Al": [2.51, 2.54], "Ru–Ru": [2.93, 2.95], "Ru–Al": [2.47, 2.53], "Al–Al": [2.91, 2.93]}}, "the first cell": {"vectors, Å": [[0.0, -11.833, 5.904], [2.956, -5.911, -11.798], [14.79, 2.958, 2.951]], "atoms, Å": [["Al", 4.43, -10.35, -7.38], ["Al", 4.44, -16.26, -4.39], ["Al", 4.46, -13.3, -4.41], ["Al", 4.43, -13.3, -1.47], ["Al", 4.44, -10.35, -4.41], ["Al", 4.44, -10.36, -1.48], ["Al", 4.42, -10.36, 1.47], ["Al", 4.42, -10.35, 4.44], ["Al", 4.44, -7.39, -7.36], ["Al", 4.44, -7.39, -4.44], ["Al", 4.46, -7.4, -1.48], ["Al", 4.42, -7.4, 1.47], ["Al", 4.41, -7.4, 4.42], ["Al", 4.43, -4.45, -7.35], ["Al", 4.43, -4.45, -4.42], ["Al", 4.44, -4.44, -1.49], ["Al", 4.41, -4.44, 1.46], ["Al", 7.4, -10.36, -7.4], ["Al", 4.42, -13.31, 1.48], ["Al", 4.45, -1.46, -1.46], ["Al", 4.43, -1.47, 1.48], ["Al", 7.38, -16.27, -4.39], ["Al", 7.38, -13.31, -4.41], ["Al", 7.39, -13.32, -1.46], ["Al", 7.4, -10.36, -4.43], ["Al", 7.39, -10.36, -1.47], ["Al", 7.39, -10.36, 1.47], ["Al", 7.4, -10.35, 4.43], ["Al", 7.4, -7.4, -7.39], ["Al", 7.39, -7.4, -4.43], ["Al", 7.38, -7.39, -1.48], ["Al", 7.38, -7.39, 1.48], ["Al", 7.38, -7.41, 4.42], ["Al", 10.34, -13.31, -4.41], ["Al", 7.39, -4.42, -7.37], ["Al", 7.38, -4.42, -4.42], ["Al", 7.4, -4.43, -1.5], ["Al", 7.42, -4.43, 1.47], ["Al", 10.34, -10.33, -7.38], ["Al", 7.4, -13.32, 1.47], ["Al", 7.42, -1.48, -1.48], ["Al", 7.41, -1.48, 1.46], ["Al", 10.34, -7.4, -7.39], ["Al", 10.35, -16.26, -4.41], ["Al", 10.38, -13.31, -1.47], ["Al", 10.35, -10.34, -4.44], ["Al", 10.37, -10.36, -1.48], ["Al", 10.36, -10.37, 1.48], ["Al", 10.35, -10.33, 4.43], ["Al", 10.35, -7.41, -4.43], ["Al", 10.36, -7.39, -1.48], ["Al", 10.35, -7.37, 1.5], ["Al", 10.35, -7.39, 4.44], ["Al", 13.31, -13.3, -4.41], ["Al", 10.35, -4.44, -7.38], ["Al", 10.37, -4.45, -4.41], ["Al", 10.34, -4.45, -1.49], ["Al", 10.34, -4.44, 1.49], ["Al", 10.36, -4.43, 4.44], ["Al", 10.38, -1.47, -4.41], ["Al", 10.36, -1.47, -1.49], ["Al", 10.37, -1.48, 1.46], ["Al", 13.32, -7.39, -7.37], ["Al", 10.36, 1.5, 1.49], ["Al", 13.29, -13.31, -1.47], ["Al", 13.33, -10.36, -4.43], ["Al", 13.31, -10.35, -1.47], ["Al", 13.32, -10.37, 1.48], ["Al", 13.33, -10.34, 4.44], ["Al", 13.31, -7.4, -4.43], ["Al", 13.31, -7.41, -1.47], ["Al", 13.31, -7.38, 1.47], ["Al", 13.32, -7.4, 4.44], ["Al", 13.32, -7.4, 7.41], ["Al", 13.31, -4.44, -7.37], ["Al", 13.31, -4.44, -4.41], ["Al", 13.33, -4.45, -1.48], ["Al", 13.32, -4.44, 1.47], ["Al", 13.31, -4.42, 4.44], ["Al", 16.26, -10.35, -4.42], ["Al", 13.3, -1.47, -4.42], ["Al", 13.31, -1.44, -1.45], ["Al", 13.32, -1.47, 1.47], ["Al", 13.31, -1.47, 4.42], ["Al", 13.33, 1.5, 1.51], ["Al", 16.27, -4.44, -7.37], ["Al", 16.28, -13.31, -1.46], ["Al", 16.26, -10.35, -1.47], ["Al", 16.27, -10.38, 1.47], ["Al", 1.47, -13.32, 1.47], ["Al", 16.28, -7.37, -4.42], ["Al", 16.28, -7.4, -1.47], ["Al", 1.48, -10.36, -1.5], ["Al", 1.47, -10.36, 1.48], ["Al", 1.47, -10.34, 4.45], ["Al", 16.24, -4.43, -4.4], ["Al", 16.26, -4.44, -1.49], ["Al", 1.44, -7.4, -1.49], ["Al", 1.46, -7.39, 1.48], ["Al", 4.43, -13.3, -7.37], ["Al", 16.26, -1.49, -4.41], ["Al", 1.49, -4.43, -4.41], ["Al", 1.46, -4.43, -1.48], ["Al", 1.48, -4.44, 1.46], ["Al", 1.47, -1.46, -1.45], ["Al", 4.45, -7.38, -10.31], ["Ni", 2.96, -14.8, -2.92], ["Ni", 2.96, -11.8, -5.9], ["Ni", 2.95, -8.85, -8.82], ["Ni", 2.94, -5.93, -5.88], ["Ni", 2.93, -5.91, -2.99], ["Ni", 2.96, -2.97, -2.96], ["Ni", 5.91, -11.83, 2.96], ["Ni", 5.89, -8.87, -5.92], ["Ni", 5.91, -8.87, 5.91], ["Ni", 5.91, -5.91, -5.88], ["Ni", 5.91, -5.93, 2.95], ["Ni", 5.9, -2.97, -5.87], ["Ni", 5.93, -2.95, -0.03], ["Ni", 8.9, -11.84, -2.96], ["Ni", 8.87, -2.97, -5.91], ["Ni", 11.83, -11.83, -5.89], ["Ni", 11.82, -5.9, 5.92], ["Ni", 11.84, -2.94, 0.0], ["Ni", 11.84, -2.95, 2.94], ["Ni", 11.84, 0.01, 0.03], ["Ni", 14.79, -11.82, -2.97], ["Ni", 14.8, -8.87, -5.88], ["Ni", 14.82, -5.92, -2.97], ["Ni", 14.79, -2.98, -5.86], ["Ni", 14.79, -2.97, -2.95], ["Ru", 17.69, -8.83, -5.87], ["Ru", 2.96, -5.89, -11.74], ["Ru", 2.92, -14.73, -5.84], ["Ru", 2.97, -11.87, -2.99], ["Ru", 2.96, -11.87, 0.0], ["Ru", 2.97, -11.87, 2.96], ["Ru", 2.97, -8.83, -5.94], ["Ru", 2.96, -8.84, -2.98], ["Ru", 2.94, -8.88, -0.02], ["Ru", 2.95, -8.89, 2.96], ["Ru", 2.9, -5.92, -8.77], ["Ru", 2.95, -5.92, -0.07], ["Ru", 2.95, -5.92, 2.94], ["Ru", 3.0, -3.04, -5.89], ["Ru", 2.99, -2.96, -0.05], ["Ru", 2.98, 0.01, 0.01], ["Ru", 5.92, -14.77, -5.87], ["Ru", 5.89, -14.79, -2.87], ["Ru", 5.9, -11.79, -5.9], ["Ru", 5.95, -11.83, -2.94], ["Ru", 5.93, -11.87, 0.04], ["Ru", 5.88, -8.87, -8.83], ["Ru", 5.92, -8.87, -2.99], ["Ru", 5.91, -8.88, 0.02], ["Ru", 5.9, -8.88, 2.98], ["Ru", 5.88, -5.91, -8.76], ["Ru", 5.86, -5.9, -3.01], ["Ru", 5.91, -5.87, 0.02], ["Ru", 5.87, -2.91, -2.97], ["Ru", 5.91, -3.0, 2.88], ["Ru", 5.94, 0.01, -0.04], ["Ru", 8.86, -14.75, -2.93], ["Ru", 8.9, -11.87, -5.9], ["Ru", 8.88, -11.88, -0.04], ["Ru", 8.86, -11.83, 2.94], ["Ru", 8.83, -8.89, -5.92], ["Ru", 8.88, -8.91, -2.94], ["Ru", 8.88, -8.88, 0.0], ["Ru", 8.85, -8.86, 2.95], ["Ru", 8.85, -8.83, 5.91], ["Ru", 8.87, -5.91, -8.87], ["Ru", 8.82, -5.88, -5.9], ["Ru", 8.87, -5.93, -2.96], ["Ru", 8.87, -5.91, 0.01], ["Ru", 8.84, -5.91, 3.01], ["Ru", 8.87, -2.96, -2.99], ["Ru", 8.91, -2.95, -0.02], ["Ru", 8.91, -2.96, 2.94], ["Ru", 8.91, 0.02, -0.01], ["Ru", 11.82, -14.78, -2.93], ["Ru", 11.85, -11.82, -3.0], ["Ru", 11.85, -11.83, -0.01], ["Ru", 11.84, -11.82, 3.01], ["Ru", 11.88, -8.91, -5.91], ["Ru", 11.86, -8.88, -2.96], ["Ru", 11.82, -8.86, 0.02], ["Ru", 11.84, -8.86, 2.96], ["Ru", 11.83, -8.85, 5.93], ["Ru", 11.84, -5.92, -8.86], ["Ru", 11.84, -5.93, -5.89], ["Ru", 11.88, -5.92, -2.94], ["Ru", 11.83, -5.87, 0.02], ["Ru", 11.82, -5.85, 3.01], ["Ru", 11.85, -2.97, -5.87], ["Ru", 11.89, -2.95, -2.9], ["Ru", 11.84, -0.03, 2.93], ["Ru", 14.79, -14.75, -2.9], ["Ru", 14.83, -11.9, -0.04], ["Ru", 14.81, -11.89, 2.95], ["Ru", 14.84, -8.87, -3.0], ["Ru", 14.8, -8.89, -0.02], ["Ru", 14.79, -8.87, 2.94], ["Ru", 14.79, -8.87, 5.92], ["Ru", 14.83, -5.92, -5.86], ["Ru", 14.79, -5.91, -0.05], ["Ru", 14.78, -5.92, 2.96], ["Ru", 14.73, -5.9, 5.93], ["Ru", 14.78, -2.95, -0.06], ["Ru", 14.74, -2.95, 2.94], ["Ru", 14.8, 0.0, 0.01], ["Ru", 14.8, 0.01, 2.99]]}, "run_times": ["relaxations with the learned potential PET-MAD, and not DFT, 4 runs (212 atoms): 19 to 30 s each on 4 vCPUs (AMD EPYC, Intel Xeon).", "PBEsol test for moments, in VASP, 3 runs (212 atoms): 2,114 to 3,716 s each on 32 vCPUs (AMD EPYC).", "PBEsol relaxation, in VASP, 4 runs (212 atoms): 563 to 2,786 s each on 32 vCPUs (AMD EPYC).", "r²SCAN single point with optical matrix elements, in VASP, 6 runs (212 atoms): 1,900 to 4,932 s each on 32 vCPUs (AMD EPYC).", "PBEsol single point with optical matrix elements, in VASP, 6 runs (212 atoms): 965 to 3,548 s each on 32 vCPUs (AMD EPYC, Intel Xeon).", "LDA single point with optical matrix elements, in VASP, 6 runs (212 atoms): 1,662 to 2,882 s each on 32 vCPUs (AMD EPYC, Intel Xeon)."]}